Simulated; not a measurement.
{"formula": "Fe3PtSb8", "space_group": "P2/m", "property": "electric field gradients and quadrupole couplings", "method": {"name": "r²SCAN", "program": "dft", "known_error": "These runs use the DFT code's usual PAW data, as the ground state did."}, "notes": ["The gradients are for atoms at rest. Vzz is the tensor's principal value of largest size. A coupling is the size of eQVzz/h, for the isotope's tabulated quadrupole moment Q (Stone, IAEA, INDC(NDS)-0833, 2021). A site's number counts its element's sites in the structure's order.", "Spin–orbit coupling is left out, which can move the gradients at and beside Pt and Sb. In our tests it moved some heavy elements' by next to nothing, and Bi's in Bi₂Se₃ by over half.", "We haven't compared a gradient at Pt with measurement, so the known error doesn't cover it.", "The gradients are those of the magnetic state, whose order, uneven filling of the orbitals or slight distortion can give a site a gradient or an asymmetry that the structure's symmetry forbids. Where it makes a site's atoms differ, the largest is given. An NQR line leaves out the hyperfine field of that order, which would split it.", "The remaining notes are on the crystal's structure and ground state.", "r²SCAN puts the magnetic metals Cr, Fe and Co too low in energy beside many of their compounds, so one that has been made can seem unstable, most of all where that element is among its competing phases.", "r²SCAN can give a metal moments that are too large, or that the real one lacks, and can choose the wrong order."], "caution": "The crystal's structure or ground state is in some doubt; see the notes after the results.", "structure": {"cell": {"a": 5.6, "b": 3.559, "c": 13.079, "beta": 89.72}, "sites": [["Fe", "1a", 0, 0, 0], ["Fe", "2n", 0.4998, 0.5, 0.7509], ["Pt", "1c", 0, 0, 0.5], ["Sb", "2m", 0.2023, 0, 0.6863], ["Sb", "2m", 0.2065, 0, 0.1794], ["Sb", "2n", 0.3029, 0.5, 0.9282], ["Sb", "2n", 0.3137, 0.5, 0.4254]], "relaxed_in": "r²SCAN", "starting_structure": "a calculated one, made by putting other elements into a structure from the Materials Project or the Crystallography Open Database and relaxing it with the learned potential PET-OMat"}, "values": {"sites": {"Fe1": {"Vzz_1e21_V_per_m2": 4.08, "asymmetry": 0.32}, "Fe2": {"Vzz_1e21_V_per_m2": -8.94, "asymmetry": 0.72}, "Pt": {"Vzz_1e21_V_per_m2": 13.6, "asymmetry": 0.4, "Vzz_axis": "along b"}, "Sb1": {"Vzz_1e21_V_per_m2": -12.2, "asymmetry": 0.75, "isotope": "121Sb", "quadrupole_coupling_size_MHz": 160, "highest_NQR_line_MHz": 44.1}, "Sb2": {"Vzz_1e21_V_per_m2": -19.0, "asymmetry": 0.37, "isotope": "121Sb", "quadrupole_coupling_size_MHz": 250, "highest_NQR_line_MHz": 73.0}, "Sb3": {"Vzz_1e21_V_per_m2": -22.7, "asymmetry": 0.03, "isotope": "121Sb", "quadrupole_coupling_size_MHz": 298, "highest_NQR_line_MHz": 89.4}, "Sb4": {"Vzz_1e21_V_per_m2": -21.8, "asymmetry": 0.56, "isotope": "121Sb", "quadrupole_coupling_size_MHz": 286, "highest_NQR_line_MHz": 81.3}}}, "ground_state": {"method": "r²SCAN", "program": "dft", "energy_above_hull_meV_per_atom": 71, "magnetic_order": "antiferromagnetic", "kind_of_order_is_decided_in_this_method": false}, "notes_on_the_results": {"notes": ["By Löwdin's projections in the DFT code, Pt's d orbitals hold 8.98 electrons, and dxy + dx²−y² − (dxz + dyz)/2 − dz² is −0.08, with z along the axis of Vzz. These counts move charge from anions to cations, so they compare only between sites with like neighbours, and to about 0.03 electron. A positive imbalance makes Vzz more positive, but uneven p orbitals, which aren't counted, often outweigh it.", "The gradient at Pt is what is left of large parts that cancel.", "At Fe1, Fe2, Sb1, Sb2, Sb3 and Sb4, a coarser mesh of k-points may change the gradient by up to a quarter, or by 0.04 × 10²¹ V/m² where it is small.", "The remaining notes are on the crystal's structure and ground state.", "The magnetic order is undecided, since the lowest states are too close to rank with confidence."]}, "run_times": {"this_property": ["r²SCAN single point with electric field gradients (24 atoms, 360 k-points, spin-polarised): 2.7 min on 16 vCPUs (Intel Xeon).", "r²SCAN single point with electric field gradients on a coarser k-mesh as a check (24 atoms, 180 k-points, spin-polarised): 2.5 min on 16 vCPUs (Intel Xeon).", "r²SCAN single point (24 atoms, 168 k-points, spin-polarised): 2.3 min on 16 vCPUs (AMD EPYC).", "Together these used 2.0 vCPU-hours."]}}